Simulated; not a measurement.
{"formula": "Sc2Ni", "space_group": "P-62m", "property": "orbital make-up of the electronic states", "method": {"name": "r²SCAN, with Löwdin's projections of the states", "program": "our DFT code", "known_error": "In our tests on 61 crystals, our DFT code and VASP agreed within 0.05 eV on a centre and 1 point on a share nine times in ten, but another choice of orbitals often changes a share by 10 to 60% of itself, and typically moves a centre by 0.1 eV, or by 0.3 for an early metal's d and 0.7 for a metal's p."}, "notes": ["Our DFT code projects the states on free atoms' orbitals, made orthogonal by Löwdin's method, and our own script averages over energy, so counts and shares are approximate.", "A shell's centre is the mean energy of the middle 80% of its filled states, over all its element's atoms, and its marks are the means around their 10% and 90% points. Its count includes its share of the bonds, so a formally empty shell has one too.", "Energies are from the Fermi level, and states are counted down to −12 eV, or −17 for Sc 3d. A shell may have gaps between its marks, so its centre is a mean and needn't be a level. Weight in a distant band can pull a mark far out, and the centre too.", "Densities of states are of both spins, and are converged to about 5%, except beside narrow peaks and in dips. Those at the Fermi level are averaged over about 0.1 eV, so beside a steep edge they take in its tail.", "The rest of the states lies in shells that aren't named, such as most elements' outer s, or in no orbital, as between the atoms. Most metals' empty p shells aren't projected on, so their neighbours' counts and shares take in part of that weight.", "The d shell of Sc is wide enough to take in part of the neighbours' states, so its weight in the filled states and at the Fermi level can be too high."], "caution": "The crystal's structure or ground state is in some doubt; see the notes after the results.", "structure": {"cell": {"a": 6.614, "c": 4.461}, "sites": [["Sc", "3f", 0.4076, 0, 0], ["Sc", "3g", 0.7347, 0, 0.5], ["Ni", "1a", 0, 0, 0], ["Ni", "2d", "1/3", "2/3", 0.5]], "relaxed_in": "r²SCAN", "starting_structure": "a calculated one from the Alexandria database"}, "values": {"filled_shells": {"Sc 3d": {"electrons_per_atom": 1.9, "centre_eV": -1.43, "lower_mark_eV": -3.0, "upper_mark_eV": -0.2}, "Ni 3d": {"electrons_per_atom": 8.9, "centre_eV": -2.05, "lower_mark_eV": -2.6, "upper_mark_eV": -1.5}}, "states_at_the_fermi_level_per_eV_per_atom": 1.13, "mean_states_per_eV_per_atom_in_ranges_from_the_fermi_level": {"−1.5 to 0 eV": 0.77, "−0.3 to 0 eV": 1.14, "0 to 0.3 eV": 0.82, "0 to 1.5 eV": 1.15}, "shares_at_the_fermi_level_percent": {"Sc 3d": 65, "Ni 3d": 11, "the rest": 24}, "states_at_the_fermi_level_per_eV_per_atom_of_its_element": {"Sc 3d": 1.1, "Ni 3d": 0.38}}, "ground_state": {"method": "r²SCAN", "program": "our DFT code", "energy_above_hull_meV_per_atom": 43, "magnetic_order": "none"}, "notes_on_the_results": {"notes": ["Within 1.5 eV of the Fermi level the density of states, per eV and atom and averaged over about 0.1 eV, is highest (2.80) at +1.20 eV. It stays above half of that from +0.98 to +1.43 eV. Within 1.5 eV of the Fermi level it is lowest (0.34) at −0.75 eV.", "The remaining notes are on the crystal's structure and ground state.", "The crystal lies 43 meV per atom above another structure of this formula, one built by analogy with a form of Sc₂Pt, in space group Pnma.", "Another structure of this formula, one from the Materials Project in space group Fd-3m, lies 27 meV per atom below the crystal."]}, "run_times": {"this_property": ["Our DFT code, r²SCAN single point with density of states (9 atoms, 288 k-points, 2,160-point k-mesh for the density of states): 34 s on 16 vCPUs (Intel Xeon)."]}}